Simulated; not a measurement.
{"formula": "BaIr5Si3", "space_group": "Cmcm", "property": "Mössbauer parameters", "of": {"nucleus": "193Ir"}, "method": {"name": "r²SCAN", "program": "dft", "known_error": "These runs use's own PAW data, which differ from the ground state's."}, "notes": ["Spin–orbit coupling is left out, which can move the gradients at and beside Ir. In our tests it moved some heavy elements' by next to nothing, and Bi's in Bi₂Se₃ by over half."], "values": {"sites": {"Ir1": {"isomer_shift_mm_per_s": -0.13, "quadrupole_splitting_mm_per_s": 2.8, "Vzz_1e21_V_per_m2": 17.2, "asymmetry": 0.58, "Vzz_axis": "at 59° to its shortest bond (to Si)"}, "Ir2": {"isomer_shift_mm_per_s": -0.39, "quadrupole_splitting_mm_per_s": -3.27, "Vzz_1e21_V_per_m2": -21.1, "asymmetry": 0.14, "Vzz_axis": "along b (towards a neighbouring Si)"}, "Ir3": {"isomer_shift_mm_per_s": 0.2, "quadrupole_splitting_mm_per_s": -3.64, "Vzz_1e21_V_per_m2": -22.2, "asymmetry": 0.63, "Vzz_axis": "towards a neighbouring Ir"}}, "mean_isomer_shift_mm_per_s": -0.1}, "structure": {"cell": {"a": 3.948, "b": 12.55, "c": 12.405}, "sites": [["Ba", "4c", 0, 0.161, 0.25], ["Ir", "4a", 0, 0, 0], ["Ir", "8f", 0, 0.2015, 0.5665], ["Ir", "8f", 0, 0.4449, 0.1464], ["Si", "4c", 0, 0.8822, 0.25], ["Si", "8f", 0, 0.3845, 0.5358]], "relaxed_in": "r²SCAN", "starting_structure": "a calculated one from the Alexandria database"}, "ground_state": {"method": "r²SCAN", "program": "dft", "energy_above_hull_meV_per_atom": 87, "magnetic_order": "none"}, "notes_on_the_results": {"notes": ["The parameters are for atoms at rest. Velocities are for the γ ray of 73 keV. The splitting has the sign of eQVzz, for the ground level's tabulated quadrupole moment Q of +751 mb (Stone, IAEA, INDC(NDS)-0833, 2021). A site's number counts its element's sites in the structure's order.", "By Löwdin's projections in the DFT code, Ir1's d orbitals hold 8.05 electrons, and dxy + dx²−y² − (dxz + dyz)/2 − dz² is −0.17, with z along the axis of Vzz; Ir2's d orbitals hold 8.05 electrons, and dxy + dx²−y² − (dxz + dyz)/2 − dz² is +0.04, with z along the axis of Vzz; Ir3's d orbitals hold 8.01 electrons, and dxy + dx²−y² − (dxz + dyz)/2 − dz² is +0.13, with z along the axis of Vzz. These counts move charge from anions to cations, so they compare only between sites with like neighbours, and to about 0.03 electron. A positive imbalance makes Vzz more positive, but uneven p orbitals, which aren't counted, often outweigh it.", "The isomer shift is against Ir metal, from the density at the nucleus by a straight line that is fitted to the measured shifts of 7 sites. So few sites make the known error itself unsure, and five of them are complex ions, which we calculated in salts of our own choice."]}, "run_times": {"this_property": ["r²SCAN single point with electric field gradients (18 atoms, 640 k-points): 6.1 min on 4 vCPUs (Intel Xeon).", "r²SCAN single point with electric field gradients on a coarser k-mesh as a check (18 atoms, 324 k-points): 32 s on 4 vCPUs (Intel Xeon).", "r²SCAN single point (18 atoms, 324 k-points): 34 s on 16 vCPUs (Intel Xeon).", "Together these used 36 vCPU-minutes."]}}